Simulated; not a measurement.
{"material": "WP₂ on CdZnTe₂(001)", "family": "metallic compounds on III–V and II–VI semiconductors", "design": {"semiconductor": "CdZnTe2", "face": "(001)", "contact": "WP2"}, "name": "WP₂ on CdZnTe₂(001)", "semiconductor": "CdZnTe2", "semiconductor_face": "(001)", "contact": "WP2", "contact_structure": "relaxed from COD 1537273", "contact_space_group": "Cmc2_1", "spin": "none, so any magnetic order is left out", "terminating_element": null, "segregated_element": null, "method": "Periodic cells of alternating semiconductor and contact, each with two interfaces and its own orientation of the contact, which takes the strain. The learned potential PET-MAD chose each cell's endings and arrangement. Our DFT code then relaxed all but the semiconductor's middle in r²SCAN (PAW, 480 eV). A barrier joins r²SCAN's Fermi level to the bulk's HSE06 band edges through the electrostatic potential in that middle, with spin–orbit coupling in the valence edge. It and the interface energy are means of the cell's two interfaces. The interface energy is against the bulk semiconductor and the strained contact, whose strain energy is the learned potential's, at the chemical potentials given, which are in the middle of any range that is left free, and against the pure element for any added atoms. That with no reservoir has each cell at the potentials that favour it least, of those that the two crystals allow with the difference between the two mixed elements held as given. A relaxation has settled once its forces are under 0.12 eV/Å and the next step promises under 0.03 eV, or once they are under 0.35 eV/Å and two steps have gained under 0.03 eV.", "check_against_measurements": {"summary": "This method failed its comparison with measurements on such contacts. Against 47 published barriers of cleanly laid contacts on III–V crystals, nearly all pure metals and two on an antimony-covered face, it was 0.30 eV off (root mean square), and 0.19 eV too low on average. The difference between two contacts on one crystal was 0.22 eV off, which is worse than the 0.17 eV of predicting none, though the difference between two semiconductors under one metal did beat that. These compounds, the ordered alloys and interface energies are unchecked. So these values are this method's, and aren't known to be a real contact's.", "properties": {}}, "notes": ["every interface is clean and at 0 K; the search lets the outer 3 to 4 Å of each crystal mix, which for a reactive metal can take up most or all of the contact, as that may be only 11 Å thick", "the search is short and can miss the lowest arrangement, and the barriers have no image lowering or band bending", "the k-mesh is shifted to leave out the zone's centre, so states at a band's very edge aren't sampled; a negative barrier means that the Fermi level lies in the band, and its size is rough", "VASP supplied the band edges' small steps from the k-mesh to the true extrema, and the spin–orbit shift", "the two mixed elements' chemical potentials differ as the energies of formation of CdTe and ZnTe do, or as nearly as the contact allows", "CdZnTe₂ is an ordered crystal, which stands for the alloy with equal parts", "a parent compound's calculated gap is 0.2 to 0.4 eV too narrow, so this crystal's is probably narrower than the real alloy's", "the comparison with measurements above has no II–VI crystal; in a separate one, electron barriers on ZnS, ZnTe and CdTe were nearly 0.4 eV too low"], "caution": "Some of these results are doubtful; see the notes after them.", "electron_barrier_eV": 0.6, "hole_barrier_eV": 0.88, "hse06_band_gap_eV": 1.48, "interface_energy_J_per_m2": 1.65, "interface_energy_with_no_reservoir_J_per_m2": 1.87, "values_are": "means over the cells", "cells_without_a_result": 0, "barrier_standard_error_eV": 0.08, "barrier_standard_error_is": "from the 0.14 eV by which such a contact's cells usually scatter", "chemical_potentials_against_the_elements_eV": {"Cd": -0.56, "Zn": -0.56, "Te": -0.56, "W": -0.61, "P": -0.3}, "cells": [{"contact_face": "(010)", "contact_strains_percent": [4.6, 0.1], "area_angstrom2": 99.8, "formula": "Cd25P72Te40W36Zn20", "electron_barrier_eV": 0.68, "hole_barrier_eV": 0.8, "interface_energy_J_per_m2": 1.68, "k_mesh": [4, 4, 1], "largest_force_eV_per_angstrom": 0.078, "relaxation_settled": true, "thickest_mixed_layer_angstrom": 0.0, "contact_atoms": 108, "contact_atoms_over_3.6_angstrom_from_the_semiconductors": 85, "structure_from_the_learned_potential": {"lattice_angstrom": [[4.468, 8.936, 0.0], [-8.936, 4.468, 0.0], [3.064, 2.775, 44.789]], "species": ["W", "W", "W", "W", "W", "W", "P", "P", "P", "P", "P", "P", "W", "W", "W", "P", "P", "P", "P", "W", "P", "P", "W", "W", "P", "P", "P", "P", "P", "P", "Cd", "Cd", "Cd", "Cd", "Cd", "Te", "Te", "Te", "Te", "Te", "Zn", "Zn", "Zn", "Zn", "Zn", "Te", "Te", "Te", "Te", "Te", "Cd", "Cd", "Cd", "Cd", "Cd", "Te", "Te", "Te", "Te", "Te", "Zn", "Zn", "Zn", "Zn", "Zn", "Te", "Te", "Te", "Te", "Te", "Cd", "Cd", "Cd", "Cd", "Cd", "Te", "Te", "Te", "Te", "Te", "Zn", "Zn", "Zn", "Zn", "Zn", "Te", "Te", "Te", "Te", "Te", "Cd", "Cd", "Cd", "Cd", "Cd", "Te", "Te", "Te", "Te", "Te", "Zn", "Zn", "Zn", "Zn", "Zn", "Te", "Te", "Te", "Te", "Te", "Cd", "Cd", "Cd", "Cd", "Cd", "P", "P", "P", "P", "P", "P", "W", "W", "P", "P", "P", "P", "W", "W", "P", "P", "W", "W", "P", "P", "P", "P", "P", "P", "W", "W", "W", "W", "W", "W", "P", "P", "P", "P", "P", "P", "P", "P", "P", "P", "P", "P", "W", "W", "W", "W", "W", "W", "P", "P", "P", "P", "P", "P", "P", "P", "P", "P", "P", "P", "W", "W", "W", "W", "W", "W", "P", "P", "P", "P", "P", "P", "P", "P", "P", "P", "P", "P"], "cartesian_positions_angstrom": [[-2.281, 8.524, -16.116], [2.182, 6.302, -16.102], [-3.785, 5.558, -16.093], [0.7, 3.314, -16.08], [3.679, 9.291, -16.075], [-0.797, 11.521, -16.076], [-1.355, 6.207, -15.954], [-5.827, 8.43, -15.936], [0.147, 9.216, -15.921], [-2.853, 3.213, -15.912], [-4.318, 11.433, -15.914], [-7.298, 5.437, -15.878], [-0.059, 7.44, -14.272], [-1.537, 4.448, -14.271], [-4.525, 9.646, -14.266], [2.371, 8.084, -14.251], [-2.055, 10.236, -14.243], [0.895, 5.094, -14.225], [-3.587, 7.314, -14.225], [-6.014, 6.696, -14.213], [-0.596, 2.112, -14.182], [-5.055, 4.346, -14.185], [1.437, 10.422, -14.167], [-3.011, 12.573, -14.146], [-1.933, 6.513, -12.994], [-5.019, 11.686, -12.945], [-7.914, 5.703, -12.914], [-3.41, 3.638, -12.872], [-6.409, 8.84, -12.859], [-0.506, 9.457, -12.85], [-2.117, 11.573, -11.473], [-2.365, 1.692, -11.301], [-6.772, 6.948, -10.981], [2.456, 6.39, -10.946], [-2.243, 6.681, -10.565], [-0.171, 2.257, -9.389], [-0.042, 11.172, -9.404], [0.192, 6.703, -9.26], [-4.217, 11.149, -9.304], [-4.606, 6.703, -9.215], [-4.471, 4.351, -7.823], [-4.455, 9.003, -7.792], [0.003, 0.007, -7.881], [-0.015, 4.418, -7.825], [-0.003, 9.029, -7.842], [-6.702, 4.468, -6.376], [2.234, 4.468, -6.376], [2.234, 8.936, -6.376], [-2.234, 4.468, -6.376], [-2.234, 8.936, -6.376], [-2.234, 11.169, -4.653], [-6.702, 6.702, -4.653], [2.234, 6.702, -4.653], [-2.234, 2.234, -4.653], [-2.234, 6.702, -4.653], [0.0, 11.169, -2.929], [-4.468, 6.702, -2.929], [-4.468, 11.169, -2.929], [0.0, 2.234, -2.929], [0.0, 6.702, -2.929], [-4.468, 4.468, -1.464], [-4.468, 8.936, -1.464], [0.0, 0.0, -1.464], [0.0, 4.468, -1.464], [0.0, 8.936, -1.464], [-6.702, 4.468, 0.0], [2.234, 4.468, 0.0], [2.234, 8.936, 0.0], [-2.234, 4.468, 0.0], [-2.234, 8.936, 0.0], [-2.234, 11.169, 1.724], [-6.702, 6.702, 1.724], [2.234, 6.702, 1.724], [-2.234, 2.234, 1.724], [-2.234, 6.702, 1.724], [0.0, 11.169, 3.447], [-4.468, 6.702, 3.447], [-4.468, 11.169, 3.447], [0.0, 2.234, 3.447], [0.0, 6.702, 3.447], [-4.468, 4.468, 4.912], [-4.468, 8.936, 4.912], [0.0, 0.0, 4.912], [0.0, 4.468, 4.912], [0.0, 8.936, 4.912], [-6.702, 4.468, 6.376], [2.234, 4.468, 6.376], [2.234, 8.936, 6.376], [-2.234, 4.468, 6.376], [-2.234, 8.936, 6.376], [-2.238, 11.18, 8.089], [-6.706, 6.692, 8.094], [2.252, 6.706, 8.083], [-2.21, 2.238, 8.098], [-2.192, 6.694, 8.089], [-4.448, 6.63, 9.788], [-4.466, 2.271, 9.806], [-4.468, 11.279, 9.832], [0.035, 6.64, 9.834], [0.01, 2.212, 9.858], [-4.505, 8.948, 11.058], [0.087, 8.931, 11.164], [0.013, 4.419, 11.34], [-4.458, 4.449, 11.364], [0.004, 0.055, 11.43], [-2.251, 8.912, 12.458], [-6.588, 8.856, 12.678], [2.154, 9.063, 12.842], [-2.215, 4.259, 12.866], [-6.663, 4.625, 12.946], [-2.63, 6.673, 14.099], [-1.854, 11.091, 14.147], [2.255, 6.692, 14.311], [-6.377, 6.967, 14.855], [-2.371, 2.131, 15.044], [0.255, 2.127, 16.354], [-4.082, 4.49, 16.364], [3.373, 8.103, 16.416], [-1.119, 10.409, 16.438], [1.824, 5.254, 16.446], [-2.588, 7.396, 16.482], [-6.682, 7.571, 17.66], [-3.655, 2.392, 17.689], [-4.262, 8.209, 17.709], [-5.71, 5.231, 17.714], [1.749, 8.955, 17.721], [-2.741, 11.204, 17.75], [-8.177, 4.593, 17.758], [-0.71, 8.346, 17.766], [0.232, 6.012, 17.767], [-1.222, 3.022, 17.766], [-2.212, 5.345, 17.793], [-5.185, 10.563, 17.801], [-7.96, 6.383, 19.414], [-0.506, 10.122, 19.426], [-6.493, 9.324, 19.434], [-3.514, 4.126, 19.439], [-2.021, 7.127, 19.458], [-4.992, 12.335, 19.465], [-1.455, 1.255, 19.602], [-4.449, 6.468, 19.598], [-2.941, 9.442, 19.606], [-5.92, 3.495, 19.608], [0.043, 4.233, 19.618], [1.524, 7.221, 19.625], [-3.504, 11.59, 20.833], [0.956, 9.361, 20.817], [-5.005, 8.602, 20.817], [-0.533, 6.383, 20.831], [-6.494, 5.638, 20.816], [-2.026, 3.394, 20.826], [2.427, 6.756, 21.953], [-2.042, 8.996, 21.948], [0.939, 3.779, 21.955], [-3.53, 6.013, 21.944], [-0.549, 0.803, 21.946], [-5.018, 3.038, 21.951], [-4.43, 12.053, 23.139], [0.037, 9.82, 23.129], [-5.92, 9.071, 23.135], [-1.454, 6.841, 23.135], [-7.408, 6.098, 23.132], [-2.941, 3.864, 23.134], [-3.487, 9.716, 23.396], [0.981, 7.482, 23.398], [-4.975, 6.738, 23.393], [-0.507, 4.506, 23.398], [-6.464, 3.762, 23.396], [-1.995, 1.526, 23.392], [-5.722, 10.834, 24.914], [-1.256, 8.604, 24.91], [-7.208, 7.86, 24.915], [-2.744, 5.627, 24.914], [-8.7, 4.884, 24.909], [-4.234, 2.649, 24.906], [0.78, 5.727, 25.177], [-3.69, 7.96, 25.178], [-0.706, 2.753, 25.173], [-5.175, 4.988, 25.174], [2.271, 8.704, 25.17], [-2.2, 10.938, 25.171], [-4.28, 10.109, 26.363], [0.188, 7.88, 26.356], [-5.764, 7.136, 26.363], [-1.299, 4.904, 26.361], [-7.255, 4.16, 26.355], [-2.787, 1.924, 26.348], [1.702, 5.26, 27.492], [-2.772, 7.495, 27.492], [0.217, 2.293, 27.483], [-4.252, 4.523, 27.483], [3.2, 8.232, 27.478], [-1.279, 10.468, 27.475]]}, "structure_relaxed_in_r2scan": {"lattice_angstrom": [[4.468, 8.936, 0.0], [-8.936, 4.468, 0.0], [3.073, 2.774, 44.819]], "species": ["W", "W", "W", "W", "W", "W", "P", "P", "P", "P", "P", "P", "W", "W", "W", "P", "P", "P", "P", "W", "P", "P", "W", "W", "P", "P", "P", "P", "P", "P", "Cd", "Cd", "Cd", "Cd", "Cd", "Te", "Te", "Te", "Te", "Te", "Zn", "Zn", "Zn", "Zn", "Zn", "Te", "Te", "Te", "Te", "Te", "Cd", "Cd", "Cd", "Cd", "Cd", "Te", "Te", "Te", "Te", "Te", "Zn", "Zn", "Zn", "Zn", "Zn", "Te", "Te", "Te", "Te", "Te", "Cd", "Cd", "Cd", "Cd", "Cd", "Te", "Te", "Te", "Te", "Te", "Zn", "Zn", "Zn", "Zn", "Zn", "Te", "Te", "Te", "Te", "Te", "Cd", "Cd", "Cd", "Cd", "Cd", "Te", "Te", "Te", "Te", "Te", "Zn", "Zn", "Zn", "Zn", "Zn", "Te", "Te", "Te", "Te", "Te", "Cd", "Cd", "Cd", "Cd", "Cd", "P", "P", "P", "P", "P", "P", "W", "W", "P", "P", "P", "P", "W", "W", "P", "P", "W", "W", "P", "P", "P", "P", "P", "P", "W", "W", "W", "W", "W", "W", "P", "P", "P", "P", "P", "P", "P", "P", "P", "P", "P", "P", "W", "W", "W", "W", "W", "W", "P", "P", "P", "P", "P", "P", "P", "P", "P", "P", "P", "P", "W", "W", "W", "W", "W", "W", "P", "P", "P", "P", "P", "P", "P", "P", "P", "P", "P", "P"], "cartesian_positions_angstrom": [[-2.272, 8.519, -16.157], [2.192, 6.295, -16.147], [-3.774, 5.551, -16.142], [0.714, 3.306, -16.129], [3.679, 9.288, -16.107], [-0.797, 11.504, -16.112], [-1.343, 6.185, -15.981], [-5.809, 8.43, -15.963], [0.155, 9.196, -15.935], [-2.834, 3.216, -15.925], [-4.318, 11.418, -15.936], [-7.285, 5.428, -15.9], [-0.073, 7.408, -14.272], [-1.536, 4.468, -14.256], [-4.54, 9.635, -14.263], [2.378, 8.069, -14.304], [-2.041, 10.219, -14.284], [0.907, 5.084, -14.299], [-3.58, 7.307, -14.323], [-6.009, 6.714, -14.219], [-0.567, 2.111, -14.251], [-5.037, 4.343, -14.26], [1.436, 10.417, -14.158], [-3.014, 12.557, -14.165], [-1.986, 6.54, -13.015], [-5.057, 11.696, -12.972], [-7.922, 5.705, -12.944], [-3.448, 3.654, -12.89], [-6.442, 8.842, -12.885], [-0.518, 9.436, -12.868], [-2.075, 11.709, -11.504], [-2.305, 1.55, -11.354], [-6.809, 6.932, -10.963], [2.452, 6.424, -10.926], [-2.276, 6.731, -10.574], [-0.188, 2.256, -9.356], [-0.012, 11.178, -9.429], [0.156, 6.716, -9.265], [-4.208, 11.153, -9.292], [-4.625, 6.707, -9.2], [-4.466, 4.333, -7.834], [-4.461, 9.016, -7.791], [-0.0, -0.002, -7.876], [-0.013, 4.433, -7.828], [-0.007, 9.056, -7.853], [-6.702, 4.468, -6.376], [2.234, 4.468, -6.376], [2.234, 8.936, -6.376], [-2.234, 4.468, -6.376], [-2.234, 8.936, -6.376], [-2.234, 11.169, -4.653], [-6.702, 6.702, -4.653], [2.234, 6.702, -4.653], [-2.234, 2.234, -4.653], [-2.234, 6.702, -4.653], [0.0, 11.169, -2.929], [-4.468, 6.702, -2.929], [-4.468, 11.169, -2.929], [0.0, 2.234, -2.929], [0.0, 6.702, -2.929], [-4.468, 4.468, -1.464], [-4.468, 8.936, -1.464], [0.0, 0.0, -1.464], [0.0, 4.468, -1.464], [0.0, 8.936, -1.464], [-6.702, 4.468, 0.0], [2.234, 4.468, 0.0], [2.234, 8.936, 0.0], [-2.234, 4.468, 0.0], [-2.234, 8.936, 0.0], [-2.234, 11.169, 1.724], [-6.702, 6.702, 1.724], [2.234, 6.702, 1.724], [-2.234, 2.234, 1.724], [-2.234, 6.702, 1.724], [0.0, 11.169, 3.447], [-4.468, 6.702, 3.447], [-4.468, 11.169, 3.447], [0.0, 2.234, 3.447], [0.0, 6.702, 3.447], [-4.468, 4.468, 4.912], [-4.468, 8.936, 4.912], [0.0, 0.0, 4.912], [0.0, 4.468, 4.912], [0.0, 8.936, 4.912], [-6.702, 4.468, 6.376], [2.234, 4.468, 6.376], [2.234, 8.936, 6.376], [-2.234, 4.468, 6.376], [-2.234, 8.936, 6.376], [-2.254, 11.177, 8.092], [-6.72, 6.693, 8.107], [2.227, 6.704, 8.092], [-2.229, 2.238, 8.103], [-2.22, 6.696, 8.094], [-4.462, 6.636, 9.794], [-4.486, 2.276, 9.799], [-4.484, 11.274, 9.816], [0.007, 6.639, 9.826], [-0.014, 2.218, 9.853], [-4.52, 8.963, 11.085], [0.038, 8.931, 11.154], [-0.032, 4.427, 11.354], [-4.477, 4.448, 11.378], [-0.006, 0.043, 11.416], [-2.271, 8.92, 12.503], [-6.624, 8.824, 12.665], [2.122, 9.045, 12.798], [-2.247, 4.268, 12.882], [-6.694, 4.646, 12.933], [-2.866, 6.669, 14.109], [-1.922, 11.133, 14.162], [2.122, 6.67, 14.269], [-6.111, 6.951, 14.9], [-2.425, 2.045, 15.044], [0.257, 2.161, 16.358], [-4.094, 4.506, 16.38], [3.357, 8.115, 16.393], [-1.134, 10.419, 16.442], [1.824, 5.279, 16.456], [-2.632, 7.432, 16.495], [-6.664, 7.57, 17.658], [-3.633, 2.378, 17.682], [-4.25, 8.211, 17.778], [-5.668, 5.248, 17.759], [1.777, 8.951, 17.755], [-2.699, 11.193, 17.81], [-8.177, 4.595, 17.718], [-0.707, 8.316, 17.736], [0.268, 5.999, 17.822], [-1.197, 2.99, 17.794], [-2.2, 5.367, 17.753], [-5.169, 10.578, 17.775], [-7.933, 6.375, 19.414], [-0.483, 10.098, 19.424], [-6.469, 9.324, 19.443], [-3.477, 4.12, 19.431], [-1.984, 7.116, 19.454], [-4.95, 12.324, 19.458], [-1.432, 1.245, 19.614], [-4.428, 6.461, 19.623], [-2.916, 9.436, 19.631], [-5.895, 3.486, 19.63], [0.062, 4.225, 19.642], [1.552, 7.206, 19.641], [-3.49, 11.59, 20.851], [0.965, 9.358, 20.835], [-4.996, 8.608, 20.84], [-0.524, 6.38, 20.851], [-6.492, 5.637, 20.833], [-2.016, 3.4, 20.841], [2.426, 6.764, 21.955], [-2.043, 8.998, 21.95], [0.934, 3.785, 21.956], [-3.534, 6.018, 21.95], [-0.55, 0.806, 21.95], [-5.019, 3.044, 21.95], [-4.418, 12.047, 23.142], [0.046, 9.816, 23.132], [-5.911, 9.068, 23.14], [-1.442, 6.836, 23.142], [-7.399, 6.094, 23.138], [-2.931, 3.858, 23.138], [-3.482, 9.714, 23.401], [0.986, 7.483, 23.401], [-4.972, 6.738, 23.399], [-0.503, 4.507, 23.403], [-6.458, 3.764, 23.398], [-1.991, 1.526, 23.396], [-5.716, 10.832, 24.918], [-1.25, 8.6, 24.914], [-7.204, 7.858, 24.922], [-2.739, 5.623, 24.922], [-8.695, 4.88, 24.915], [-4.23, 2.646, 24.911], [0.79, 5.72, 25.183], [-3.681, 7.952, 25.183], [-0.698, 2.746, 25.179], [-5.166, 4.98, 25.178], [2.28, 8.697, 25.171], [-2.19, 10.93, 25.17], [-4.278, 10.112, 26.369], [0.188, 7.882, 26.362], [-5.768, 7.139, 26.373], [-1.303, 4.906, 26.372], [-7.257, 4.16, 26.363], [-2.787, 1.928, 26.356], [1.702, 5.266, 27.489], [-2.772, 7.492, 27.483], [0.217, 2.296, 27.478], [-4.255, 4.521, 27.478], [3.207, 8.23, 27.46], [-1.272, 10.473, 27.459]]}}, {"contact_face": "(010)", "contact_strains_percent": [5.5, -0.7], "area_angstrom2": 99.8, "formula": "Cd25P72Te40W36Zn20", "electron_barrier_eV": 0.61, "hole_barrier_eV": 0.87, "interface_energy_J_per_m2": 1.62, "k_mesh": [4, 2, 1], "largest_force_eV_per_angstrom": 0.082, "relaxation_settled": true, "thickest_mixed_layer_angstrom": 0.0, "contact_atoms": 108, "contact_atoms_over_3.6_angstrom_from_the_semiconductors": 86, "structure_from_the_learned_potential": {"lattice_angstrom": [[4.468, 4.468, 0.0], [-13.403, 8.936, 0.0], [4.044, -4.179, 44.755]], "species": ["W", "W", "W", "W", "W", "W", "P", "P", "P", "P", "P", "P", "P", "W", "P", "W", "P", "W", "W", "P", "P", "P", "W", "W", "P", "P", "P", "P", "P", "P", "Cd", "Cd", "Cd", "Cd", "Cd", "Te", "Te", "Te", "Te", "Te", "Zn", "Zn", "Zn", "Zn", "Zn", "Te", "Te", "Te", "Te", "Te", "Cd", "Cd", "Cd", "Cd", "Cd", "Te", "Te", "Te", "Te", "Te", "Zn", "Zn", "Zn", "Zn", "Zn", "Te", "Te", "Te", "Te", "Te", "Cd", "Cd", "Cd", "Cd", "Cd", "Te", "Te", "Te", "Te", "Te", "Zn", "Zn", "Zn", "Zn", "Zn", "Te", "Te", "Te", "Te", "Te", "Cd", "Cd", "Cd", "Cd", "Cd", "Te", "Te", "Te", "Te", "Te", "Zn", "Zn", "Zn", "Zn", "Zn", "Te", "Te", "Te", "Te", "Te", "Cd", "Cd", "Cd", "Cd", "Cd", "P", "P", "P", "P", "P", "P", "W", "W", "P", "P", "W", "P", "W", "P", "P", "W", "W", "P", "P", "P", "P", "P", "P", "P", "W", "W", "W", "W", "W", "W", "P", "P", "P", "P", "P", "P", "P", "P", "P", "P", "P", "P", "W", "W", "W", "W", "W", "W", "P", "P", "P", "P", "P", "P", "P", "P", "P", "P", "P", "P", "W", "W", "W", "W", "W", "W", "P", "P", "P", "P", "P", "P", "P", "P", "P", "P", "P", "P"], "cartesian_positions_angstrom": [[2.141, 2.39, -16.155], [-5.316, 9.832, -16.152], [-1.586, 6.116, -16.126], [-0.112, 0.152, -16.145], [-7.546, 7.594, -16.126], [-3.829, 3.871, -16.106], [-7.827, 10.103, -15.985], [-10.066, 7.874, -15.98], [-0.402, 2.655, -15.928], [1.859, 4.922, -15.925], [-4.128, 6.378, -15.916], [-1.872, 8.647, -15.909], [-11.924, 9.742, -14.295], [-7.189, 11.692, -14.281], [-2.249, 4.534, -14.24], [-9.417, 9.472, -14.269], [-9.7, 11.976, -14.253], [0.271, 4.253, -14.246], [-3.477, 7.985, -14.236], [-5.984, 8.278, -14.234], [-8.255, 6.042, -14.228], [-0.037, 6.783, -14.197], [-1.966, 2.027, -14.127], [-5.724, 5.774, -14.118], [-9.588, 7.409, -12.974], [0.252, 2.143, -12.974], [-7.328, 9.574, -12.97], [-3.524, 5.863, -12.954], [2.331, 4.32, -12.92], [-1.424, 8.107, -12.887], [-6.524, 6.456, -11.433], [-2.319, 2.314, -11.316], [2.048, 2.681, -10.906], [-6.587, 10.869, -10.872], [-2.284, 6.731, -10.797], [-8.976, 11.178, -9.378], [-8.735, 6.632, -9.361], [0.078, 6.665, -9.314], [-4.597, 6.742, -9.254], [-0.182, 2.284, -9.253], [-8.932, 8.908, -7.88], [-4.466, 4.467, -7.847], [-4.46, 8.96, -7.796], [0.005, 0.005, -7.845], [0.001, 4.473, -7.788], [-11.169, 8.936, -6.376], [-2.234, 8.936, -6.376], [-6.702, 8.936, -6.376], [2.234, 4.468, -6.376], [-2.234, 4.468, -6.376], [-6.702, 11.169, -4.653], [-2.234, 6.702, -4.653], [-6.702, 6.702, -4.653], [-11.169, 11.169, -4.653], [-2.234, 2.234, -4.653], [-8.936, 6.702, -2.929], [0.0, 6.702, -2.929], [-4.468, 6.702, -2.929], [-8.936, 11.169, -2.929], [0.0, 2.234, -2.929], [-8.936, 8.936, -1.464], [-4.468, 4.468, -1.464], [-4.468, 8.936, -1.464], [0.0, 0.0, -1.464], [0.0, 4.468, -1.464], [-11.169, 8.936, 0.0], [-2.234, 8.936, 0.0], [-6.702, 8.936, 0.0], [2.234, 4.468, 0.0], [-2.234, 4.468, 0.0], [-6.702, 11.169, 1.724], [-2.234, 6.702, 1.724], [-6.702, 6.702, 1.724], [-11.169, 11.169, 1.724], [-2.234, 2.234, 1.724], [-8.936, 6.702, 3.447], [0.0, 6.702, 3.447], [-4.468, 6.702, 3.447], [-8.936, 11.169, 3.447], [0.0, 2.234, 3.447], [-8.936, 8.936, 4.912], [-4.468, 4.468, 4.912], [-4.468, 8.936, 4.912], [0.0, 0.0, 4.912], [0.0, 4.468, 4.912], [-11.169, 8.936, 6.376], [-2.234, 8.936, 6.376], [-6.702, 8.936, 6.376], [2.234, 4.468, 6.376], [-2.234, 4.468, 6.376], [-6.638, 11.167, 8.103], [-2.252, 6.7, 8.105], [-6.72, 6.705, 8.1], [-11.153, 11.169, 8.096], [-2.23, 2.236, 8.068], [0.017, 6.662, 9.788], [-0.012, 2.255, 9.789], [-8.898, 11.136, 9.794], [-4.498, 6.72, 9.836], [-8.91, 6.671, 9.904], [-8.937, 13.399, 11.18], [-4.486, 4.436, 11.202], [-8.929, 8.934, 11.317], [0.006, 4.456, 11.295], [-4.43, 8.904, 11.387], [-11.232, 9.117, 12.68], [-2.277, 4.575, 12.68], [2.283, 4.372, 12.735], [-2.135, 8.706, 12.809], [-6.708, 8.964, 12.858], [-2.264, 2.26, 14.224], [-6.417, 6.561, 14.325], [-7.133, 11.363, 14.347], [2.152, 2.312, 14.751], [-1.996, 6.501, 14.87], [0.829, 5.854, 16.315], [-8.793, 11.04, 16.348], [-1.398, 3.492, 16.383], [-5.103, 7.293, 16.404], [-7.418, 5.08, 16.402], [-11.082, 8.653, 16.408], [-1.304, 5.693, 17.548], [-10.964, 10.873, 17.562], [2.148, 4.474, 17.634], [-1.579, 8.222, 17.661], [-3.516, 3.444, 17.665], [-3.812, 5.95, 17.67], [-8.72, 13.102, 17.68], [-7.517, 9.67, 17.689], [-0.07, 2.216, 17.673], [-5.007, 9.386, 17.701], [-7.225, 7.156, 17.707], [-9.75, 7.426, 17.732], [0.289, 6.304, 19.338], [-1.911, 4.091, 19.344], [-9.393, 11.511, 19.359], [-11.595, 9.303, 19.364], [-7.88, 5.567, 19.408], [-5.641, 7.793, 19.414], [0.599, 3.796, 19.544], [-3.126, 7.516, 19.559], [-9.088, 9.017, 19.585], [-1.645, 1.555, 19.564], [-5.366, 5.286, 19.585], [-6.859, 11.232, 19.594], [-9.102, 6.775, 20.754], [0.587, 1.564, 20.723], [-3.123, 5.284, 20.718], [-6.858, 9.017, 20.749], [2.818, 3.798, 20.721], [-0.9, 7.51, 20.719], [-6.094, 6.008, 21.916], [-9.822, 9.737, 21.921], [-0.137, 4.521, 21.9], [-3.861, 8.246, 21.912], [-7.589, 11.971, 21.915], [-2.371, 2.285, 21.894], [-8.344, 6.024, 23.05], [-12.069, 9.751, 23.045], [-2.379, 4.531, 23.031], [-6.108, 8.258, 23.048], [-9.836, 11.984, 23.044], [-0.147, 6.764, 23.032], [-8.639, 8.552, 23.346], [1.043, 3.338, 23.331], [-2.675, 7.055, 23.327], [-6.407, 10.787, 23.346], [-1.192, 1.105, 23.332], [-4.908, 4.821, 23.332], [-6.774, 6.686, 24.851], [-10.502, 10.413, 24.857], [-0.811, 5.189, 24.843], [-4.54, 8.918, 24.852], [-8.267, 12.645, 24.859], [-3.045, 2.956, 24.846], [-4.242, 6.39, 25.139], [-7.97, 10.12, 25.157], [1.717, 4.901, 25.151], [-2.008, 8.625, 25.139], [-10.206, 7.885, 25.157], [-0.518, 2.664, 25.151], [-7.956, 7.87, 26.28], [1.726, 2.655, 26.292], [-1.992, 6.373, 26.264], [-5.722, 10.103, 26.274], [-0.51, 0.422, 26.287], [-4.229, 4.14, 26.267], [-5.006, 7.146, 27.438], [-8.724, 10.875, 27.471], [0.968, 5.656, 27.462], [-7.23, 4.922, 27.434], [-10.958, 8.638, 27.47], [-1.274, 3.412, 27.463]]}, "structure_relaxed_in_r2scan": {"lattice_angstrom": [[4.468, 4.468, 0.0], [-13.403, 8.936, 0.0], [4.035, -4.178, 44.754]], "species": ["W", "W", "W", "W", "W", "W", "P", "P", "P", "P", "P", "P", "P", "W", "P", "W", "P", "W", "W", "P", "P", "P", "W", "W", "P", "P", "P", "P", "P", "P", "Cd", "Cd", "Cd", "Cd", "Cd", "Te", "Te", "Te", "Te", "Te", "Zn", "Zn", "Zn", "Zn", "Zn", "Te", "Te", "Te", "Te", "Te", "Cd", "Cd", "Cd", "Cd", "Cd", "Te", "Te", "Te", "Te", "Te", "Zn", "Zn", "Zn", "Zn", "Zn", "Te", "Te", "Te", "Te", "Te", "Cd", "Cd", "Cd", "Cd", "Cd", "Te", "Te", "Te", "Te", "Te", "Zn", "Zn", "Zn", "Zn", "Zn", "Te", "Te", "Te", "Te", "Te", "Cd", "Cd", "Cd", "Cd", "Cd", "Te", "Te", "Te", "Te", "Te", "Zn", "Zn", "Zn", "Zn", "Zn", "Te", "Te", "Te", "Te", "Te", "Cd", "Cd", "Cd", "Cd", "Cd", "P", "P", "P", "P", "P", "P", "W", "W", "P", "P", "W", "P", "W", "P", "P", "W", "W", "P", "P", "P", "P", "P", "P", "P", "W", "W", "W", "W", "W", "W", "P", "P", "P", "P", "P", "P", "P", "P", "P", "P", "P", "P", "W", "W", "W", "W", "W", "W", "P", "P", "P", "P", "P", "P", "P", "P", "P", "P", "P", "P", "W", "W", "W", "W", "W", "W", "P", "P", "P", "P", "P", "P", "P", "P", "P", "P", "P", "P"], "cartesian_positions_angstrom": [[2.139, 2.395, -16.166], [-5.317, 9.841, -16.16], [-1.585, 6.118, -16.126], [-0.109, 0.156, -16.17], [-7.544, 7.597, -16.132], [-3.822, 3.874, -16.124], [-7.836, 10.116, -15.97], [-10.066, 7.896, -15.967], [-0.376, 2.673, -15.942], [1.846, 4.918, -15.93], [-4.099, 6.392, -15.926], [-1.879, 8.64, -15.917], [-11.942, 9.767, -14.379], [-7.195, 11.712, -14.254], [-2.258, 4.534, -14.3], [-9.408, 9.47, -14.238], [-9.727, 12.009, -14.315], [0.286, 4.244, -14.236], [-3.456, 7.971, -14.228], [-5.975, 8.265, -14.31], [-8.228, 6.037, -14.304], [-0.032, 6.801, -14.25], [-1.953, 2.038, -14.136], [-5.703, 5.767, -14.13], [-9.564, 7.371, -13.023], [0.305, 2.123, -12.998], [-7.274, 9.555, -13.016], [-3.481, 5.831, -12.982], [2.358, 4.314, -12.935], [-1.384, 8.071, -12.919], [-6.479, 6.509, -11.475], [-2.334, 2.416, -11.348], [1.995, 2.701, -10.89], [-6.566, 10.792, -10.863], [-2.271, 6.679, -10.81], [-8.981, 11.173, -9.404], [-8.715, 6.641, -9.362], [0.084, 6.657, -9.311], [-4.585, 6.751, -9.244], [-0.208, 2.276, -9.226], [-8.94, 8.915, -7.887], [-4.467, 4.468, -7.855], [-4.46, 8.973, -7.801], [0.004, -0.016, -7.853], [-0.001, 4.468, -7.785], [-11.169, 8.936, -6.376], [-2.234, 8.936, -6.376], [-6.702, 8.936, -6.376], [2.234, 4.468, -6.376], [-2.234, 4.468, -6.376], [-6.702, 11.169, -4.653], [-2.234, 6.702, -4.653], [-6.702, 6.702, -4.653], [-11.169, 11.169, -4.653], [-2.234, 2.234, -4.653], [-8.936, 6.702, -2.929], [0.0, 6.702, -2.929], [-4.468, 6.702, -2.929], [-8.936, 11.169, -2.929], [0.0, 2.234, -2.929], [-8.936, 8.936, -1.464], [-4.468, 4.468, -1.464], [-4.468, 8.936, -1.464], [0.0, 0.0, -1.464], [0.0, 4.468, -1.464], [-11.169, 8.936, 0.0], [-2.234, 8.936, 0.0], [-6.702, 8.936, 0.0], [2.234, 4.468, 0.0], [-2.234, 4.468, 0.0], [-6.702, 11.169, 1.724], [-2.234, 6.702, 1.724], [-6.702, 6.702, 1.724], [-11.169, 11.169, 1.724], [-2.234, 2.234, 1.724], [-8.936, 6.702, 3.447], [0.0, 6.702, 3.447], [-4.468, 6.702, 3.447], [-8.936, 11.169, 3.447], [0.0, 2.234, 3.447], [-8.936, 8.936, 4.912], [-4.468, 4.468, 4.912], [-4.468, 8.936, 4.912], [0.0, 0.0, 4.912], [0.0, 4.468, 4.912], [-11.169, 8.936, 6.376], [-2.234, 8.936, 6.376], [-6.702, 8.936, 6.376], [2.234, 4.468, 6.376], [-2.234, 4.468, 6.376], [-6.646, 11.168, 8.104], [-2.264, 6.699, 8.11], [-6.724, 6.705, 8.103], [-11.159, 11.168, 8.1], [-2.246, 2.237, 8.07], [0.005, 6.668, 9.787], [-0.023, 2.268, 9.775], [-8.9, 11.143, 9.789], [-4.505, 6.727, 9.841], [-8.914, 6.681, 9.897], [-8.939, 13.412, 11.164], [-4.504, 4.439, 11.206], [-8.92, 8.941, 11.317], [0.002, 4.462, 11.303], [-4.446, 8.922, 11.393], [-11.233, 9.156, 12.645], [-2.289, 4.568, 12.672], [2.29, 4.37, 12.729], [-2.15, 8.692, 12.814], [-6.714, 8.98, 12.879], [-2.205, 2.251, 14.238], [-6.343, 6.55, 14.312], [-7.177, 11.428, 14.322], [2.043, 2.328, 14.781], [-2.038, 6.452, 14.908], [0.865, 5.825, 16.348], [-8.788, 11.028, 16.366], [-1.365, 3.456, 16.414], [-5.085, 7.251, 16.452], [-7.378, 5.074, 16.462], [-11.057, 8.611, 16.434], [-1.301, 5.677, 17.561], [-10.979, 10.867, 17.569], [2.132, 4.475, 17.685], [-1.573, 8.199, 17.733], [-3.506, 3.429, 17.658], [-3.799, 5.946, 17.743], [-8.716, 13.095, 17.67], [-7.549, 9.703, 17.745], [-0.069, 2.234, 17.735], [-5.012, 9.384, 17.668], [-7.249, 7.173, 17.683], [-9.773, 7.452, 17.812], [0.299, 6.321, 19.349], [-1.926, 4.074, 19.356], [-9.389, 11.536, 19.364], [-11.613, 9.288, 19.377], [-7.901, 5.575, 19.397], [-5.654, 7.815, 19.4], [0.593, 3.797, 19.56], [-3.131, 7.521, 19.56], [-9.095, 9.022, 19.603], [-1.651, 1.56, 19.563], [-5.377, 5.294, 19.587], [-6.868, 11.242, 19.598], [-9.096, 6.766, 20.776], [0.592, 1.553, 20.748], [-3.121, 5.277, 20.744], [-6.852, 9.012, 20.774], [2.823, 3.794, 20.748], [-0.897, 7.511, 20.744], [-6.082, 6.001, 21.908], [-9.811, 9.726, 21.926], [-0.123, 4.506, 21.904], [-3.85, 8.234, 21.907], [-7.58, 11.962, 21.919], [-2.359, 2.274, 21.895], [-8.346, 6.025, 23.048], [-12.071, 9.752, 23.05], [-2.384, 4.534, 23.034], [-6.111, 8.262, 23.047], [-9.839, 11.986, 23.049], [-0.153, 6.767, 23.034], [-8.63, 8.547, 23.351], [1.048, 3.334, 23.343], [-2.67, 7.053, 23.333], [-6.399, 10.782, 23.35], [-1.187, 1.102, 23.341], [-4.903, 4.819, 23.334], [-6.767, 6.682, 24.84], [-10.497, 10.412, 24.852], [-0.81, 5.191, 24.836], [-4.532, 8.914, 24.838], [-8.261, 12.643, 24.85], [-3.043, 2.957, 24.839], [-4.247, 6.392, 25.131], [-7.974, 10.125, 25.148], [1.711, 4.908, 25.146], [-2.009, 8.628, 25.13], [-10.208, 7.89, 25.148], [-0.526, 2.671, 25.146], [-7.948, 7.865, 26.271], [1.734, 2.649, 26.293], [-1.987, 6.367, 26.269], [-5.713, 10.096, 26.265], [-0.498, 0.413, 26.284], [-4.22, 4.135, 26.27], [-4.999, 7.135, 27.41], [-8.72, 10.868, 27.444], [0.966, 5.652, 27.436], [-7.221, 4.912, 27.407], [-10.946, 8.63, 27.444], [-1.267, 3.408, 27.438]]}}, {"contact_face": "(010)", "contact_strains_percent": [-0.7, -5.0], "area_angstrom2": 59.9, "formula": "Cd15P48Te24W24Zn12", "electron_barrier_eV": 0.5, "hole_barrier_eV": 0.98, "interface_energy_J_per_m2": 1.64, "k_mesh": [4, 4, 1], "largest_force_eV_per_angstrom": 0.091, "relaxation_settled": true, "thickest_mixed_layer_angstrom": 0.0, "contact_atoms": 72, "contact_atoms_over_3.6_angstrom_from_the_semiconductors": 58, "structure_from_the_learned_potential": {"lattice_angstrom": [[4.468, 4.468, 0.0], [-8.936, 4.468, 0.0], [-0.468, 0.592, 45.384]], "species": ["P", "P", "P", "P", "P", "W", "W", "W", "P", "P", "P", "W", "P", "P", "P", "P", "Cd", "Cd", "Cd", "Te", "Te", "Te", "Zn", "Zn", "Zn", "Te", "Te", "Te", "Cd", "Cd", "Cd", "Te", "Te", "Te", "Zn", "Zn", "Zn", "Te", "Te", "Te", "Cd", "Cd", "Cd", "Te", "Te", "Te", "Zn", "Zn", "Zn", "Te", "Te", "Te", "Cd", "Cd", "Cd", "Te", "Te", "Te", "Zn", "Zn", "Zn", "Te", "Te", "Te", "Cd", "Cd", "Cd", "P", "P", "P", "P", "W", "P", "P", "W", "P", "W", "W", "P", "P", "P", "P", "P", "W", "W", "W", "W", "P", "P", "P", "P", "P", "P", "P", "P", "W", "W", "W", "W", "P", "P", "P", "P", "P", "P", "P", "P", "W", "W", "W", "W", "P", "P", "P", "P", "P", "P", "P", "P", "W", "W", "W", "W"], "cartesian_positions_angstrom": [[0.909, 1.248, -16.192], [3.145, 3.491, -16.186], [-0.225, 6.829, -16.131], [-2.436, 4.633, -16.127], [1.48, 5.161, -14.429], [1.648, 2.733, -14.435], [-0.567, 0.513, -14.412], [-3.925, 3.861, -14.39], [-0.772, 2.927, -14.388], [-6.343, 4.064, -14.364], [-4.141, 6.294, -14.34], [-1.697, 6.107, -14.278], [-5.354, 7.512, -12.96], [-7.541, 5.221, -12.956], [0.404, 6.325, -12.96], [-1.979, 4.061, -12.926], [-2.282, 6.726, -11.492], [-2.361, 2.5, -10.877], [-6.612, 6.408, -10.82], [-4.29, 6.646, -9.325], [-0.028, 2.235, -9.31], [-0.193, 6.761, -9.304], [-4.459, 4.46, -7.795], [0.002, -0.031, -7.838], [-0.002, 4.515, -7.839], [-6.702, 4.468, -6.376], [2.234, 4.468, -6.376], [-2.234, 4.468, -6.376], [-2.234, 6.702, -4.653], [-6.702, 6.702, -4.653], [-2.234, 2.234, -4.653], [-4.468, 2.234, -2.929], [-4.468, 6.702, -2.929], [0.0, 2.234, -2.929], [-4.468, 4.468, -1.464], [0.0, 0.0, -1.464], [0.0, 4.468, -1.464], [-6.702, 4.468, 0.0], [2.234, 4.468, 0.0], [-2.234, 4.468, 0.0], [-2.234, 6.702, 1.724], [-6.702, 6.702, 1.724], [-2.234, 2.234, 1.724], [-4.468, 2.234, 3.447], [-4.468, 6.702, 3.447], [0.0, 2.234, 3.447], [-4.468, 4.468, 4.912], [0.0, 0.0, 4.912], [0.0, 4.468, 4.912], [-6.702, 4.468, 6.376], [2.234, 4.468, 6.376], [-2.234, 4.468, 6.376], [-2.181, 6.698, 8.087], [-6.701, 6.702, 8.092], [-2.255, 2.239, 8.086], [-4.435, 6.67, 9.783], [-0.022, 2.243, 9.805], [0.015, 6.695, 9.879], [-4.452, 8.909, 11.194], [0.037, 4.444, 11.308], [-4.506, 4.481, 11.304], [-6.77, 4.661, 12.734], [2.312, 4.269, 12.756], [-2.229, 4.484, 12.77], [-1.926, 2.12, 14.259], [-2.479, 6.833, 14.308], [2.216, 2.279, 14.938], [-4.042, 6.422, 16.358], [-0.73, 3.047, 16.388], [-6.307, 4.043, 16.391], [1.445, 5.323, 16.393], [-6.082, 6.138, 17.714], [2.663, 4.114, 17.776], [0.425, 1.85, 17.8], [-3.837, 8.367, 17.827], [-2.908, 5.214, 17.82], [-0.49, 5.007, 17.847], [-2.708, 2.791, 17.869], [-5.14, 2.961, 17.86], [-4.604, 6.869, 19.56], [-6.801, 4.657, 19.564], [1.004, 5.757, 19.616], [-1.222, 3.525, 19.623], [-4.394, 4.467, 19.752], [1.192, 3.34, 19.729], [-2.173, 6.692, 19.765], [-1.048, 1.108, 19.757], [1.045, 1.257, 21.049], [-2.316, 4.616, 21.079], [3.269, 3.486, 21.051], [-4.557, 2.378, 21.077], [-5.086, 5.147, 22.094], [0.497, 4.032, 22.089], [-2.857, 7.385, 22.088], [-1.737, 1.797, 22.093], [-7.188, 5.016, 23.371], [-1.605, 3.9, 23.38], [-4.956, 7.248, 23.372], [0.627, 6.133, 23.379], [1.562, 2.963, 23.601], [-1.792, 6.318, 23.61], [-0.671, 0.73, 23.604], [-4.023, 4.082, 23.612], [-5.694, 5.752, 25.209], [-0.11, 4.636, 25.21], [-3.46, 7.986, 25.21], [-2.347, 2.405, 25.211], [-3.276, 5.573, 25.448], [2.307, 4.455, 25.439], [-5.513, 3.336, 25.448], [0.072, 2.22, 25.438], [2.178, 2.348, 26.721], [-1.173, 5.7, 26.726], [-0.057, 0.115, 26.725], [-3.411, 3.47, 26.73], [-3.989, 6.289, 27.765], [1.587, 5.179, 27.739], [-6.228, 4.046, 27.767], [-0.651, 2.938, 27.737], [-6.074, 6.135, 29.061], [-0.499, 5.014, 29.067], [-3.839, 8.362, 29.088], [-2.724, 2.793, 29.053]]}, "structure_relaxed_in_r2scan": {"lattice_angstrom": [[4.468, 4.468, 0.0], [-8.936, 4.468, 0.0], [-0.459, 0.588, 45.424]], "species": ["P", "P", "P", "P", "P", "W", "W", "W", "P", "P", "P", "W", "P", "P", "P", "P", "Cd", "Cd", "Cd", "Te", "Te", "Te", "Zn", "Zn", "Zn", "Te", "Te", "Te", "Cd", "Cd", "Cd", "Te", "Te", "Te", "Zn", "Zn", "Zn", "Te", "Te", "Te", "Cd", "Cd", "Cd", "Te", "Te", "Te", "Zn", "Zn", "Zn", "Te", "Te", "Te", "Cd", "Cd", "Cd", "Te", "Te", "Te", "Zn", "Zn", "Zn", "Te", "Te", "Te", "Cd", "Cd", "Cd", "P", "P", "P", "P", "W", "P", "P", "W", "P", "W", "W", "P", "P", "P", "P", "P", "W", "W", "W", "W", "P", "P", "P", "P", "P", "P", "P", "P", "W", "W", "W", "W", "P", "P", "P", "P", "P", "P", "P", "P", "W", "W", "W", "W", "P", "P", "P", "P", "P", "P", "P", "P", "W", "W", "W", "W"], "cartesian_positions_angstrom": [[0.893, 1.255, -16.215], [3.136, 3.515, -16.209], [-0.245, 6.843, -16.159], [-2.444, 4.655, -16.161], [1.454, 5.19, -14.497], [1.639, 2.742, -14.452], [-0.569, 0.512, -14.407], [-3.919, 3.874, -14.402], [-0.809, 2.954, -14.442], [-6.352, 4.085, -14.386], [-4.187, 6.315, -14.361], [-1.714, 6.117, -14.281], [-5.374, 7.522, -12.946], [-7.53, 5.242, -12.966], [0.419, 6.334, -12.992], [-1.98, 4.066, -12.937], [-2.33, 6.774, -11.526], [-2.358, 2.419, -10.92], [-6.565, 6.314, -10.798], [-4.272, 6.641, -9.279], [-0.014, 2.231, -9.326], [-0.18, 6.758, -9.298], [-4.457, 4.442, -7.794], [-0.002, -0.021, -7.844], [-0.003, 4.514, -7.857], [-6.702, 4.468, -6.376], [2.234, 4.468, -6.376], [-2.234, 4.468, -6.376], [-2.234, 6.702, -4.653], [-6.702, 6.702, -4.653], [-2.234, 2.234, -4.653], [-4.468, 2.234, -2.929], [-4.468, 6.702, -2.929], [0.0, 2.234, -2.929], [-4.468, 4.468, -1.464], [0.0, 0.0, -1.464], [0.0, 4.468, -1.464], [-6.702, 4.468, 0.0], [2.234, 4.468, 0.0], [-2.234, 4.468, 0.0], [-2.234, 6.702, 1.724], [-6.702, 6.702, 1.724], [-2.234, 2.234, 1.724], [-4.468, 2.234, 3.447], [-4.468, 6.702, 3.447], [0.0, 2.234, 3.447], [-4.468, 4.468, 4.912], [0.0, 0.0, 4.912], [0.0, 4.468, 4.912], [-6.702, 4.468, 6.376], [2.234, 4.468, 6.376], [-2.234, 4.468, 6.376], [-2.18, 6.697, 8.089], [-6.698, 6.702, 8.098], [-2.262, 2.238, 8.09], [-4.428, 6.654, 9.766], [-0.022, 2.235, 9.783], [0.013, 6.692, 9.867], [-4.433, 8.895, 11.172], [0.027, 4.437, 11.296], [-4.502, 4.474, 11.312], [-6.768, 4.649, 12.712], [2.319, 4.24, 12.693], [-2.221, 4.462, 12.778], [-1.828, 2.06, 14.221], [-2.413, 6.828, 14.33], [2.179, 2.316, 14.953], [-4.038, 6.428, 16.361], [-0.752, 3.047, 16.382], [-6.308, 4.03, 16.402], [1.461, 5.335, 16.37], [-6.098, 6.141, 17.701], [2.652, 4.136, 17.78], [0.396, 1.858, 17.807], [-3.833, 8.369, 17.824], [-2.929, 5.246, 17.857], [-0.484, 5.01, 17.823], [-2.718, 2.799, 17.865], [-5.166, 2.983, 17.906], [-4.626, 6.881, 19.572], [-6.811, 4.676, 19.586], [0.986, 5.766, 19.626], [-1.236, 3.546, 19.626], [-4.404, 4.476, 19.778], [1.177, 3.355, 19.749], [-2.18, 6.702, 19.781], [-1.062, 1.123, 19.77], [1.036, 1.26, 21.066], [-2.315, 4.612, 21.095], [3.264, 3.49, 21.066], [-4.556, 2.374, 21.094], [-5.066, 5.129, 22.111], [0.52, 4.01, 22.102], [-2.838, 7.366, 22.105], [-1.715, 1.778, 22.106], [-7.192, 5.026, 23.358], [-1.608, 3.908, 23.36], [-4.962, 7.255, 23.357], [0.624, 6.14, 23.361], [1.554, 2.974, 23.637], [-1.798, 6.328, 23.641], [-0.678, 0.739, 23.638], [-4.03, 4.092, 23.645], [-5.706, 5.767, 25.199], [-0.122, 4.649, 25.196], [-3.473, 8.004, 25.197], [-2.357, 2.419, 25.198], [-3.286, 5.588, 25.48], [2.302, 4.466, 25.475], [-5.522, 3.348, 25.481], [0.066, 2.229, 25.474], [2.192, 2.337, 26.733], [-1.16, 5.688, 26.729], [-0.038, 0.1, 26.736], [-3.397, 3.459, 26.734], [-3.988, 6.283, 27.773], [1.596, 5.169, 27.744], [-6.224, 4.043, 27.777], [-0.639, 2.923, 27.747], [-6.079, 6.151, 29.072], [-0.501, 5.022, 29.055], [-3.85, 8.372, 29.089], [-2.729, 2.798, 29.054]]}}], "notes_on_the_results": {"notes": ["the search could add or remove atoms at the chemical potentials given, as if from a reservoir, and the interface energy includes what that gained; had the two crystals been their only source, with pure elements left over or the alloy's proportions shifted, the same cells would give 1.87 J/m², or less if those elements reacted in turn", "along (001) this ordered alloy is a stack of pure planes, and the search tried only three of each face's four endings, so which parent compound's layer meets the contact, and a surplus of up to a plane, may come from that limit or from only a slight preference"]}, "run_times": ["structure search with the learned potential PET-MAD, 3 runs (123 to 193 atoms): 814 to 1,188 s each on 16 vCPUs (AMD EPYC).", "r²SCAN relaxation in our DFT code, 3 runs (123 to 193 atoms): 143 to 1,302 s each on 16 vCPUs (AMD EPYC, Intel Xeon).", "r²SCAN single point in our DFT code (193 atoms): 1,135 s on 60 vCPUs (Intel Xeon).", "r²SCAN single point in our DFT code (193 atoms): 198 s on 60 vCPUs (Intel Xeon).", "r²SCAN single point in our DFT code (123 atoms): 237 s on 16 vCPUs (Intel Xeon)."]}